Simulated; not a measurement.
{"material": "amorphous SiO₂/largely crystalline HfO₂ with an oxide layer of 75% Al and 25% Eu", "family": "dipole layers between amorphous silica and largely crystalline hafnia", "design": {"dopant": "Eu", "codopant": "Al", "share": 75}, "added_cations_1e14_per_cm2": {"Al": 5.44, "Eu": 1.81}, "method": "Learned potentials made this structure. NEP89 quenched the two films, and PET-MAD relaxed them, and then, with every mass set to 25 u, melted the middle of the stack at 5000 K, held it at 3200 K for 4.5 ps, cooled it to 1400 K in 9 ps and then to 100 K, and relaxed it. r²SCAN in VASP at 420 eV (PAW, Γ point, dipole correction) then relaxed it for up to 12 steps, towards 0.12 eV/Å. Atoms tagged 0 stayed where the potentials put them, and those tagged 2 moved as one body. A threshold shift is the vacuum step of a blank, which is the same stack with a layer of HfO₂, less this stack's. The learned potential is poor for open 4f shells, so it melted Y in place of Eu, and only the DFT relaxation tells the two apart. There Eu is trivalent, with its 4f electrons held in the core, so their levels are left out of the gap. Our DFT code has no PAW file of Eu, Gd or Yb with 4f in the core, so VASP calculated these cells. The undoped ones are our DFT code's.", "check_against_measurements": "This method missed its check: for six elements, differences between mean shifts were 0.32 V off, where 0.25 was allowed and predicting no change gives 0.44. That supports a large change's direction, and not its size. The other quantities are unchecked. Measured with Al alone, in other stacks: +40 mV for each 10¹⁴/cm² (Suarez-Segovia et al., IEEE Electron Device Letters), and +0.12 V for 0.56 nm of its oxide (Zheng et al., IEEE Transactions on Electron Devices, 2022). No measured shift was compared for Eu.", "limits": "There is no silicon channel, gate metal or fixed charge, and the layer was put at the interface by hand. The potentials have no explicit long-range electrostatics. PET-MAD's energies favour large dipoles more than r²SCAN's do, so it probably exaggerates differences between layers. The slab's free faces can set its gap. The melt's height is fixed by an assumed volume for each oxide, which the added thickness mostly repeats.", "note": "This is one small glass. Its step scatters from glass to glass by 0.6 to 1.2 V, depending on the layer, so only the mean of many is a prediction. A state's shares are of its weight inside VASP's PAW spheres, and another division would give other shares.", "zero_of_the_shifts": "The blank only adds HfO₂ to HfO₂, which should shift nothing, yet its vacuum step lies 0.26 ± 0.05 V from that of the stack with no layer, for an unknown cause. So the zero of these shifts is unsure by about that much, and those from the blank were mostly more negative than the measured ones.", "threshold_shift_of_all_cells_V": {"mean": 0.061, "standard_error": 0.088, "cells": 125, "mean_from_the_stack_with_no_layer": 0.329}, "r2SCAN": {"vacuum_step_hafnia_less_silica_eV": -1.766, "slab_gap_eV": 4.187, "highest_filled_state_shares": {"Si": 0.0, "O": 0.94, "Hf": 0.06, "Al": 0.0, "Eu": 0.0}, "lowest_empty_state_shares": {"Si": 0.01, "O": 0.14, "Hf": 0.83, "Al": 0.0, "Eu": 0.02}, "threshold_shift_V": -0.066, "largest_force_left_eV_per_angstrom": 0.109, "dopants": {"Al": {"effective_coordination_number": 4.09, "oxygen_bond_angstrom": 1.801, "share_of_its_oxygens_on_Si": 0.52, "share_of_its_oxygens_on_Hf": 0.52}, "Eu": {"effective_coordination_number": 5.45, "oxygen_bond_angstrom": 2.31, "share_of_its_oxygens_on_Si": 0.42, "share_of_its_oxygens_on_Hf": 0.67}}, "Si_O_Si_bridges": 39, "oxygens_on_one_Si": 18, "O_O_bonds": 0}, "structure_from_the_learned_potentials": {"cell_angstrom": [10.5, 10.5, 29.0], "elements": "Si O O O O Si O Si O O O O O O O O Si O O O O Si Si O Si Si Si Si O O O O O O O O O Si O O O Si Si O O O Si O Si Si Si Si O O Si O O O O O O O Si Si O O Si Si O Si O O Hf O O O Hf O O Hf O Hf Hf Hf O O O Hf Hf Hf O O O O O O O O O O O Hf O Hf Hf O O O Hf Hf O Hf O Hf O O O O O Hf Hf O O O O O Hf O O O O Hf Hf O Hf O O O O O O O Hf Hf Al O Eu O O Eu O O Al O O O Al O O Al Al Al O O", "tags": "11111001100110100000000001110111011111111100100110011011011010110000000121211111112121121212121212212222112111111121222221222111221221112222122211111111111111111111", "positions_angstrom": [[5.03, 1.069, 14.143], [5.861, 6.083, 12.204], [10.282, 0.545, 12.232], [4.536, 1.698, 12.791], [4.113, 0.065, 10.58], [8.188, 0.898, 7.015], [1.486, 5.811, 5.366], [2.642, 0.189, 11.241], [1.627, 5.784, 9.953], [5.612, 6.841, 7.362], [10.018, 4.666, 8.625], [9.474, 3.4, 13.399], [2.898, 6.511, 12.42], [2.063, 1.444, 7.986], [8.737, 9.74, 10.585], [3.98, 1.221, 6.037], [5.26, 0.381, 6.608], [0.76, 6.857, 7.681], [5.217, 0.581, 8.208], [10.128, 4.132, 6.119], [8.543, 2.496, 7.341], [6.962, 6.324, 8.161], [1.515, 7.2, 6.275], [6.756, 0.891, 6.203], [4.861, 9.972, 9.317], [3.3, 2.717, 12.413], [10.424, 4.699, 13.557], [9.327, 0.756, 10.962], [9.312, 0.175, 6.04], [2.361, 1.78, 11.497], [0.455, 7.328, 11.745], [3.896, 4.045, 11.777], [3.102, 7.544, 6.489], [2.532, 9.726, 12.518], [9.074, 0.013, 15.159], [2.451, 2.113, 16.343], [6.246, 9.366, 9.916], [10.493, 3.34, 17.746], [1.652, 10.256, 10.053], [10.198, 1.366, 9.681], [6.658, 5.742, 9.659], [8.085, 3.194, 12.498], [1.259, 4.335, 6.079], [4.125, 8.691, 8.623], [0.87, 4.809, 12.254], [7.865, 5.227, 7.295], [2.407, 1.551, 6.356], [9.266, 6.391, 16.48], [1.558, 6.112, 11.547], [0.943, 5.465, 8.502], [9.067, 4.085, 7.374], [7.745, 9.2, 9.361], [6.912, 3.22, 13.611], [0.387, 9.993, 7.905], [1.146, 1.157, 16.164], [2.559, 3.091, 13.807], [1.448, 0.438, 5.66], [8.236, 1.873, 11.526], [7.925, 4.478, 11.531], [7.754, 7.709, 8.594], [2.696, 6.167, 15.773], [8.077, 10.421, 8.36], [9.521, 7.316, 12.496], [7.112, 5.854, 11.232], [0.643, 8.482, 5.722], [5.111, 9.277, 6.283], [0.287, 9.986, 6.282], [4.492, 8.036, 7.167], [2.027, 2.975, 5.622], [0.948, 0.635, 8.906], [1.867, 4.512, 7.582], [0.772, 4.728, 14.953], [8.399, 9.527, 22.096], [6.464, 4.455, 18.905], [4.518, 9.52, 23.582], [5.421, 1.998, 18.252], [7.339, 2.686, 18.363], [5.848, 9.693, 19.441], [3.468, 0.288, 17.854], [4.774, 7.831, 19.492], [10.316, 2.291, 16.337], [7.236, 9.411, 17.993], [0.564, 0.766, 23.193], [9.863, 0.687, 19.447], [7.284, 0.778, 21.812], [7.25, 8.449, 15.909], [6.499, 5.243, 16.235], [5.815, 0.773, 23.206], [9.205, 8.31, 15.643], [3.156, 6.011, 22.102], [3.508, 2.538, 19.955], [1.709, 9.513, 23.62], [3.848, 7.713, 17.725], [4.518, 6.015, 23.583], [3.851, 6.008, 19.895], [1.71, 6.011, 23.62], [1.13, 0.323, 14.759], [6.963, 6.027, 23.634], [1.713, 2.512, 23.619], [0.584, 9.598, 19.743], [4.568, 4.271, 21.618], [0.566, 7.764, 23.197], [4.564, 0.768, 21.621], [0.565, 4.264, 23.196], [4.671, 6.369, 16.264], [8.479, 9.528, 19.907], [4.521, 2.523, 23.575], [9.007, 4.022, 17.917], [2.746, 4.003, 15.501], [9.868, 7.938, 19.526], [8.624, 6.339, 19.641], [4.414, 0.699, 19.539], [9.542, 8.639, 13.527], [7.782, 5.812, 17.863], [9.811, 0.778, 21.609], [6.442, 7.367, 18.265], [9.815, 7.772, 21.613], [4.568, 7.763, 21.624], [9.768, 9.527, 23.567], [5.815, 4.273, 23.208], [8.401, 6.027, 22.102], [6.271, 0.06, 14.041], [7.286, 7.775, 21.816], [6.964, 2.525, 23.628], [6.961, 9.525, 23.625], [8.378, 0.797, 17.804], [4.436, 4.206, 19.255], [3.384, 9.368, 19.981], [2.037, 0.764, 21.805], [9.77, 6.022, 23.575], [4.547, 4.902, 14.556], [8.399, 2.528, 22.097], [3.154, 9.514, 22.103], [9.137, 8.657, 17.673], [0.839, 6.254, 16.607], [0.884, 7.164, 18.409], [9.813, 4.275, 21.612], [2.042, 7.762, 21.812], [7.286, 4.28, 21.817], [2.038, 4.263, 21.806], [0.731, 0.189, 17.376], [9.772, 2.523, 23.569], [5.817, 7.771, 23.21], [3.154, 2.515, 22.098], [5.848, 9.351, 15.258], [8.227, 7.072, 11.55], [2.684, 8.771, 14.303], [9.536, 6.103, 13.62], [3.997, 0.093, 15.061], [2.042, 9.135, 18.161], [0.828, 8.129, 15.705], [0.326, 2.364, 18.953], [4.345, 5.435, 12.718], [7.479, 2.662, 16.233], [5.058, 2.279, 15.365], [8.306, 2.152, 19.97], [4.483, 1.077, 16.659], [5.895, 10.357, 16.768], [1.16, 4.387, 17.428], [10.192, 10.382, 13.764], [8.688, 1.405, 16.115], [6.292, 3.703, 15.179], [4.713, 7.986, 15.007], [4.019, 4.542, 17.318]]}, "structure_after_r2SCAN": {"cell_angstrom": [10.5, 10.5, 29.0], "elements": "Si O O O O Si O Si O O O O O O O O Si O O O O Si Si O Si Si Si Si O O O O O O O O O Si O O O Si Si O O O Si O Si Si Si Si O O Si O O O O O O O Si Si O O Si Si O Si O O Hf O O O Hf O O Hf O Hf Hf Hf O O O Hf Hf Hf O O O O O O O O O O O Hf O Hf Hf O O O Hf Hf O Hf O Hf O O O O O Hf Hf O O O O O Hf O O O O Hf Hf O Hf O O O O O O O Hf Hf Al O Eu O O Eu O O Al O O O Al O O Al Al Al O O", "tags": "11111001100110100000000001110111011111111100100110011011011010110000000121211111112121121212121212212222112111111121222221222111221221112222122211111111111111111111", "positions_angstrom": [[4.959, 0.644, 13.966], [5.798, 5.857, 12.172], [10.215, 0.407, 12.247], [4.47, 1.416, 12.688], [4.063, -0.023, 10.573], [8.188, 0.898, 7.015], [1.486, 5.811, 5.366], [2.571, -0.01, 11.183], [1.701, 5.659, 9.931], [5.612, 6.841, 7.362], [10.018, 4.666, 8.625], [9.365, 3.174, 13.254], [2.868, 6.264, 12.465], [2.063, 1.444, 7.986], [8.786, 9.605, 10.538], [3.98, 1.221, 6.037], [5.26, 0.381, 6.608], [0.76, 6.857, 7.681], [5.217, 0.581, 8.208], [10.128, 4.132, 6.119], [8.543, 2.496, 7.341], [6.962, 6.324, 8.161], [1.515, 7.2, 6.275], [6.756, 0.891, 6.203], [4.861, 9.972, 9.317], [3.241, 2.455, 12.346], [10.371, 4.404, 13.464], [9.326, 0.626, 10.931], [9.312, 0.175, 6.04], [2.257, 1.574, 11.435], [0.459, 7.074, 11.69], [3.818, 3.804, 11.73], [3.102, 7.544, 6.489], [2.444, 9.461, 12.397], [9.0, -0.426, 15.04], [2.379, 1.653, 16.249], [6.254, 9.377, 9.914], [10.405, 2.846, 17.656], [1.605, 10.115, 9.97], [10.209, 1.332, 9.713], [6.606, 5.688, 9.617], [7.976, 2.966, 12.373], [1.259, 4.335, 6.079], [4.125, 8.691, 8.623], [0.844, 4.563, 12.18], [7.865, 5.227, 7.295], [2.407, 1.551, 6.356], [9.175, 5.895, 16.35], [1.568, 5.869, 11.521], [0.943, 5.465, 8.502], [9.067, 4.085, 7.374], [7.742, 9.184, 9.335], [6.81, 2.922, 13.475], [0.387, 9.993, 7.905], [1.068, 0.71, 16.089], [2.488, 2.742, 13.742], [1.448, 0.438, 5.66], [8.145, 1.667, 11.404], [7.81, 4.261, 11.422], [7.754, 7.709, 8.594], [2.627, 5.68, 15.721], [8.077, 10.421, 8.36], [9.512, 7.047, 12.4], [7.041, 5.667, 11.182], [0.643, 8.482, 5.722], [5.111, 9.277, 6.283], [0.287, 9.986, 6.282], [4.492, 8.036, 7.167], [2.027, 2.975, 5.622], [0.948, 0.635, 8.906], [1.867, 4.512, 7.582], [0.681, 4.308, 14.861], [8.309, 8.922, 21.863], [6.366, 3.902, 18.722], [4.428, 8.916, 23.349], [5.345, 1.442, 18.091], [7.245, 2.147, 18.204], [5.755, 9.133, 19.2], [3.394, -0.264, 17.624], [4.714, 7.274, 19.294], [10.235, 1.832, 16.226], [7.158, 8.885, 17.78], [0.475, 0.161, 22.96], [9.795, 0.115, 19.22], [7.194, 0.174, 21.579], [7.207, 7.975, 15.675], [6.426, 4.764, 16.092], [5.726, 0.168, 22.973], [9.153, 7.801, 15.468], [3.066, 5.406, 21.868], [3.419, 1.945, 19.747], [1.62, 8.908, 23.387], [3.801, 7.178, 17.555], [4.429, 5.41, 23.35], [3.785, 5.428, 19.675], [1.621, 5.406, 23.387], [1.072, -0.14, 14.703], [6.874, 5.422, 23.401], [1.624, 1.907, 23.386], [0.475, 9.009, 19.567], [4.479, 3.666, 21.385], [0.477, 7.159, 22.964], [4.475, 0.164, 21.388], [0.476, 3.659, 22.963], [4.628, 5.908, 16.119], [8.379, 8.961, 19.691], [4.432, 1.918, 23.342], [8.905, 3.5, 17.79], [2.676, 3.555, 15.463], [9.762, 7.379, 19.33], [8.504, 5.79, 19.467], [4.314, 0.114, 19.322], [9.555, 8.345, 13.407], [7.698, 5.262, 17.695], [9.722, 0.173, 21.376], [6.367, 6.831, 18.042], [9.726, 7.167, 21.38], [4.479, 7.158, 21.391], [9.679, 8.922, 23.334], [5.725, 3.668, 22.975], [8.312, 5.422, 21.868], [6.194, -0.374, 13.811], [7.197, 7.17, 21.583], [6.875, 1.92, 23.395], [6.871, 8.92, 23.392], [8.277, 0.279, 17.628], [4.357, 3.623, 19.066], [3.31, 8.788, 19.767], [1.948, 0.159, 21.572], [9.68, 5.417, 23.342], [4.48, 4.496, 14.455], [8.31, 1.923, 21.864], [3.065, 8.91, 21.87], [9.079, 8.173, 17.471], [0.739, 5.739, 16.479], [0.776, 6.572, 18.292], [9.723, 3.67, 21.379], [1.952, 7.157, 21.578], [7.196, 3.675, 21.584], [1.948, 3.658, 21.573], [0.603, -0.236, 17.31], [9.682, 1.918, 23.336], [5.728, 7.166, 22.977], [3.064, 1.91, 21.865], [5.805, 8.889, 15.028], [8.196, 6.836, 11.504], [2.609, 8.242, 14.081], [9.538, 5.862, 13.568], [3.951, -0.366, 14.862], [1.918, 8.566, 17.914], [0.762, 7.632, 15.633], [0.213, 1.854, 18.856], [4.32, 5.14, 12.707], [7.391, 2.183, 16.09], [5.0, 1.812, 15.228], [8.211, 1.57, 19.775], [4.428, 0.562, 16.474], [5.842, 9.851, 16.562], [1.078, 3.887, 17.319], [10.143, 10.044, 13.679], [8.61, 0.944, 15.984], [6.202, 3.245, 15.071], [4.674, 7.501, 14.843], [3.994, 4.003, 17.14]]}, "run_times": ["melt and quench of 2 cells with the learned potential PET-MAD, 64 runs (164 atoms): 3,118 to 6,490 s each on 4 vCPUs (AMD EPYC).", "r²SCAN relaxation in VASP, 128 runs (164 atoms): 824 to 10,440 s each on 16 vCPUs (AMD EPYC, Intel Xeon).", "HSE06 single point in VASP, 4 runs (164 atoms): 1,146 to 2,116 s each on 16 vCPUs (AMD EPYC)."]}